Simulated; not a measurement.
{"formula": "MgAl2Si6O16", "space_group": "P1", "property": "refractive index and optical absorption", "method": {"name": "r²SCAN by independent particles, moved to HSE06's gap, without excitons, local fields, phonons or spin–orbit coupling", "program": "dft", "known_error": "In our tests on 54 crystals with direct gaps over 1.2 eV, it missed the refractive index measured below the gap by 3% on average, while Abbe numbers were about a quarter too high, and absorption near the edge was often only half the measured."}, "notes": ["The onsets share the error of HSE06's gap. In our tests on 19 crystals other than halides to which it gave over 6 eV, HSE06 missed the measured gap, mostly an edge of absorption, by 0.65 eV on average, and was usually too narrow.", "The remaining notes are on the crystal's structure and ground state.", "The gap in r²SCAN is typically 20 to 30% too narrow, by our tests."], "caution": "The crystal's structure or ground state is in some doubt; see the notes after the results.", "values": {"refractive_index_at_long_wavelengths": 1.46, "electronic_permittivity": 2.14, "refractive_index_at_589_nm": 1.47, "refractive_index_at_589_nm_by_polarisation": {"at 37° from c": 1.47, "at 40° from b": 1.47, "at 32° from a": 1.48}, "birefringence_at_long_wavelengths": 0.017, "birefringence_at_589_nm": 0.018, "abbe_number": 81, "onset_of_direct_absorption_at_1_per_μm_eV": 7.37, "onset_above_band_gap_eV": 1.0, "onset_of_direct_absorption_at_10_per_μm_eV": 8.65, "direct_absorption_at_589_nm_per_μm": 0, "efficiency_of_an_ideal_solar_cell_0.5_μm_thick_by_direct_absorption_percent": 0.0}, "structure": {"cell": {"a": 5.017, "b": 8.584, "c": 8.658, "alpha": 84.52, "beta": 88.7, "gamma": 88.82}, "sites": [["Mg", "1a", 0.0017, 0.0018, -0.001], ["Al", "1a", 0.1951, 0.6166, 0.1563], ["Al", "1a", 0.4749, 0.1254, 0.0166], ["Si", "1a", 0.0084, 0.614, 0.5154], ["Si", "1a", 0.3248, 0.1067, 0.6643], ["Si", "1a", 0.5028, 0.7491, 0.6602], ["Si", "1a", 0.6895, 0.7503, 0.0017], ["Si", "1a", 0.8329, 0.2658, 0.5145], ["Si", "1a", 0.9789, 0.2702, 0.1605], ["O", "1a", 0.0144, 0.7598, 0.0277], ["O", "1a", 0.0352, 0.1302, 0.5878], ["O", "1a", 0.1148, 0.4314, 0.1117], ["O", "1a", 0.1125, 0.6483, 0.3429], ["O", "1a", 0.2027, 0.1247, 0.1482], ["O", "1a", 0.2348, 0.654, 0.6375], ["O", "1a", 0.2749, 0.122, 0.85], ["O", "1a", 0.4341, 0.9344, 0.6399], ["O", "1a", 0.5351, 0.6433, 0.1302], ["O", "1a", 0.537, 0.2329, 0.5889], ["O", "1a", 0.619, 0.7035, 0.8315], ["O", "1a", 0.6226, 0.9384, 0.0095], ["O", "1a", 0.7378, 0.7165, 0.5383], ["O", "1a", 0.7661, 0.222, 0.0335], ["O", "1a", 0.8295, 0.256, 0.3289], ["O", "1a", 0.9324, 0.4312, 0.5591]], "relaxed_in": "r²SCAN", "starting_structure": "a calculated one from the Alexandria database"}, "ground_state": {"method": "r²SCAN", "program": "dft", "energy_above_hull_meV_per_atom": 90, "magnetic_order": "none"}, "notes_on_the_results": {"notes": ["Every transition is moved up by 1.14 eV, which makes the least direct gap 6.38 eV, as in HSE06. That is also its band gap, to within 0.02 eV.", "The transition across r²SCAN's least direct gap, at Γ, is forbidden or nearly so: its Kane energy 2|p|²/m is under 0.01 eV. The first transition at that point whose mean Kane energy is 1 eV or more lies 1.90 eV higher.", "Direct absorption that is under 1 per μm, but can still matter in a thick piece, begins at the least direct gap of 6.38 eV.", "Some polarisation reaches 1 per μm at 7.19 eV, and at 7.95 eV all of them do, a spread of 0.76 eV. The first polarisation lies at 34° from a and the last at 52° from b, 70° apart.", "Up to 13 eV, the mean ε₂, smoothed by 0.1 eV, has a peak of 2.3 at 12.1 eV.", "The remaining notes are on the crystal's structure and ground state.", "Another structure of this formula, one from the Materials Project in space group P1 too but with its atoms arranged differently, lies 20 meV per atom below the crystal."]}, "run_times": {"this_property": ["HSE06 single point with band energies (25 atoms, 18 k-points, bands at 8 k-points): 43 s on 16 vCPUs (Intel Xeon).", "r²SCAN single point with independent-particle optics (25 atoms, 48 k-points, 12-point k-mesh for the optics, 146 bands, k·p interpolation between the k-points): 18 s on 16 vCPUs (AMD EPYC).", "r²SCAN single point with independent-particle optics (25 atoms, 48 k-points, 1 k-point for the optics, 49 empty bands): 33 s on 16 vCPUs (Intel Xeon).", "Together these used 25 vCPU-minutes."]}}